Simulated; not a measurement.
{"formula": "Rb3AgHg2Cl8", "space_group": "P-3m1", "property": "effective masses", "method": {"name": "r²SCAN+rVV10 without spin–orbit coupling or phonons, as the bare bands' conductivity masses, averaged over each edge's carriers at 300 K", "program": "The DFT code and BoltzTraP2 26.3.1", "known_error": "In our tests against HSE06 with spin–orbit coupling, r²SCAN's mean masses were 8% off for the electrons of 12 semiconductors and 13% off for the holes of nine, which were mostly too light."}, "notes": ["A carrier's mass is the harmonic mean over directions.", "The distance to the next band is the least at one k-point, among the states within 0.1 eV of the edge.", "Spin–orbit coupling on its heavy atoms can change the masses markedly.", "The remaining notes are on the crystal's structure and ground state.", "r²SCAN+rVV10 puts Cu's and Ag's filled d levels too high, so such a compound's gap is typically 1 to 2 eV too narrow, and can close."], "structure": {"cell": {"a": 7.226, "c": 9.462}, "sites": [["Rb", "1a", 0, 0, 0], ["Rb", "2d", "1/3", "2/3", 0.406], ["Ag", "1b", 0, 0, 0.5], ["Hg", "2d", "1/3", "2/3", 0.8248], ["Cl", "2d", "1/3", "2/3", 0.077], ["Cl", "6i", 0.1614, 0.8386, 0.6823]], "relaxed_in": "r²SCAN+rVV10", "starting_structure": "a calculated one from the Alexandria database"}, "values": {"electron_mass_mₑ": 0.46, "electron_masses_by_direction_mₑ": {"in the ab plane": 0.39, "along c": 0.75}, "electron_density_of_states_mass_mₑ": 0.47, "effective_density_of_conduction_states_at_300_K_per_cm3": 8e+18, "conduction_bottom_at": "Γ", "distance_to_the_next_conduction_band_eV": 0.87, "hole_mass_mₑ": 2.3, "hole_masses_by_direction_mₑ": {"in the ab plane": 1.6, "along c": 12}, "hole_density_of_states_mass_mₑ": 10, "effective_density_of_valence_states_at_300_K_per_cm3": 8.5e+20, "valence_top_at": "L", "distance_to_the_next_valence_band_eV": 0.0}, "ground_state": {"method": "r²SCAN+rVV10", "program": "dft", "energy_above_hull_meV_per_atom": 60, "magnetic_order": "none"}, "notes_on_the_results": {"notes": ["The valence band comes within 0.02 eV of its top at Γ too."]}, "run_times": {"this_property": ["r²SCAN+rVV10 single point with band energies, 6 runs (14 atoms, 36 k-points): from 12 s (bands at 24 k-points) to 40 s (bands at 320 k-points) on 16 vCPUs, summing to 2.5 min.", "BoltzTraP2, band interpolation and Boltzmann transport (14 atoms, 3 bands, 432 irreducible k-points): 7 s on 4 vCPUs (AMD EPYC).", "Together these used 40 vCPU-minutes."]}}